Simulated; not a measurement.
{"series": "Pd through openings in monolayer 1H-MoTe₂", "what_changes": "the opening", "about": "These values are gathered from the members' own records, and the series may have further members that aren't given here. A pair of members is compared in the methods that have both. The methods disagree on it if two put it in opposite orders, each by more than any stated margin, and it's otherwise too close to tell if one is within that margin. Signs are counted likewise. A percentage is null where the mean size is within the margin. Agreement between methods doesn't show that they're right.", "quantities": [{"quantity": "the barrier for one neutral atom to pass through, from where it lands on the upper face (0 where it falls into the opening; a low one can hide a deep trap, as it leaves out the energy to get away), in eV", "methods_and_checks": ["Plane-wave PAW DFT in our DFT code, on a neutral, free-standing sheet. r²SCAN+rVV10 (in TaS₂ and NbS₂, rev-vdW-DF2) relaxed the minima and paths, which the learned potential PET-MAD-S 1.6 proposed, and the other functionals are single points at its structures. The barriers are unchecked, as we found no measured one for a metal's passage through a known opening. Against related measurements, mostly on supported sheets or bulk crystals, r²SCAN+rVV10 missed two of our marks. Taking a top under the free atom's energy plus 0.3 eV as passable, it gave 4 of 5 reported outcomes (3 of them inferred with DFT's help), but not the only one that was blocked, Au at bilayer silica. For K on graphene it gave a binding 46% (0.46 eV) stronger, and a height just over 7% lower, than those on graphite, against marks of 25% and 7%. It met our marks on 6 bond lengths in graphene's holes (1.2% off on average; 4 are EXAFS fits of N-doped carbon powders) and on adatoms' sites and magnetism (5 of 6 right, but not Co's site). The search can miss a lower path or minimum. A second one, with other random starts and twice the effort, moved 5 of 58 random cases' barriers by over 0.1 eV: one down by 0.4 eV (53%), and four up by 8 to 14%. Another learned potential led DFT to a barrier over 0.1 eV lower in 2 of 27 (by 4 to 5%), and to such a deeper minimum in 1 of 28 (by 7% of its binding). Cells about twice as large moved 10 barriers by 0.05 eV on average (1.5% of their mean, but 45% of the smallest), and their binding energies by up to 7%, though the cases that depend most on the k-mesh weren't among them. In 4 cases VASP, on the same structures, differed by up to 0.02 eV in the barrier (at most 8%) and up to 0.13 eV in the binding energy (29% of that one)."], "members": [{"member": "O in place of one Te of the upper face", "r²SCAN+rVV10": 1.29, "HSE06+rVV10": 1.42, "rev-vdW-DF2": 1.23, "RPBE": 1.49}, {"member": "no defect", "r²SCAN+rVV10": 1.03, "HSE06+rVV10": 1.05, "rev-vdW-DF2": 0.99, "RPBE": 1.25}, {"member": "one Mo vacancy", "note": "A trap lies on the path, out of which the atom has to climb about 2.8 eV in r²SCAN+rVV10, more than the barrier from above. In r²SCAN+rVV10 the opening holds the atom 3.3 eV more tightly than the perfect sheet does, so getting away costs more than passing.", "r²SCAN+rVV10": 0.18, "HSE06+rVV10": 0.34, "rev-vdW-DF2": 0.18, "RPBE": 0.15}, {"member": "one Te vacancy in the upper face", "r²SCAN+rVV10": 3.28, "HSE06+rVV10": 3.38, "rev-vdW-DF2": 3.25, "RPBE": 3.17}, {"member": "two Te vacancies, one in each face and as close as they can be", "note": "In r²SCAN+rVV10 the opening holds the atom 1.4 eV more tightly than the perfect sheet does, so getting away costs more than passing.", "r²SCAN+rVV10": 1.11, "HSE06+rVV10": 0.93, "rev-vdW-DF2": 1.28, "RPBE": 1.31}], "agreement": {"margin": 0.1, "all methods": {"on_each_member's_sign": {"agree": 5, "disagree": 0}, "on_each_pair's_order": {"agree": 8, "disagree": 1, "too_close_to_tell": 1}}, "HSE06+rVV10 against r²SCAN+rVV10": {"on_each_member's_sign": {"agree": 5, "disagree": 0}, "on_each_pair's_order": {"agree": 9, "disagree": 0, "too_close_to_tell": 1}, "mean_difference": 0.046, "mean_absolute_difference_as_percent_of_the_mean_size": 8.6, "mean_absolute_difference_in_changes_between_members_as_percent_of_their_mean_size": 12.2}, "rev-vdW-DF2 against r²SCAN+rVV10": {"on_each_member's_sign": {"agree": 5, "disagree": 0}, "on_each_pair's_order": {"agree": 8, "disagree": 0, "too_close_to_tell": 2}, "mean_difference": 0.008, "mean_absolute_difference_as_percent_of_the_mean_size": 4.4, "mean_absolute_difference_in_changes_between_members_as_percent_of_their_mean_size": 7.7}, "RPBE against r²SCAN+rVV10": {"on_each_member's_sign": {"agree": 5, "disagree": 0}, "on_each_pair's_order": {"agree": 9, "disagree": 0, "too_close_to_tell": 1}, "mean_difference": 0.096, "mean_absolute_difference_as_percent_of_the_mean_size": 11.0, "mean_absolute_difference_in_changes_between_members_as_percent_of_their_mean_size": 13.8}}}, {"quantity": "the atom's binding energy in the deepest minimum that was found at the opening with the sheet's atoms in their places, from the free atom (positive where it binds), in eV", "methods_and_checks": ["Plane-wave PAW DFT in our DFT code, on a neutral, free-standing sheet. r²SCAN+rVV10 (in TaS₂ and NbS₂, rev-vdW-DF2) relaxed the minima and paths, which the learned potential PET-MAD-S 1.6 proposed, and the other functionals are single points at its structures. The barriers are unchecked, as we found no measured one for a metal's passage through a known opening. Against related measurements, mostly on supported sheets or bulk crystals, r²SCAN+rVV10 missed two of our marks. Taking a top under the free atom's energy plus 0.3 eV as passable, it gave 4 of 5 reported outcomes (3 of them inferred with DFT's help), but not the only one that was blocked, Au at bilayer silica. For K on graphene it gave a binding 46% (0.46 eV) stronger, and a height just over 7% lower, than those on graphite, against marks of 25% and 7%. It met our marks on 6 bond lengths in graphene's holes (1.2% off on average; 4 are EXAFS fits of N-doped carbon powders) and on adatoms' sites and magnetism (5 of 6 right, but not Co's site). The search can miss a lower path or minimum. A second one, with other random starts and twice the effort, moved 5 of 58 random cases' barriers by over 0.1 eV: one down by 0.4 eV (53%), and four up by 8 to 14%. Another learned potential led DFT to a barrier over 0.1 eV lower in 2 of 27 (by 4 to 5%), and to such a deeper minimum in 1 of 28 (by 7% of its binding). Cells about twice as large moved 10 barriers by 0.05 eV on average (1.5% of their mean, but 45% of the smallest), and their binding energies by up to 7%, though the cases that depend most on the k-mesh weren't among them. In 4 cases VASP, on the same structures, differed by up to 0.02 eV in the barrier (at most 8%) and up to 0.13 eV in the binding energy (29% of that one)."], "members": [{"member": "O in place of one Te of the upper face", "r²SCAN+rVV10": 2.86, "HSE06+rVV10": 2.47, "rev-vdW-DF2": 2.52, "RPBE": 1.77}, {"member": "no defect", "r²SCAN+rVV10": 2.87, "HSE06+rVV10": 2.51, "rev-vdW-DF2": 2.53, "RPBE": 1.76}, {"member": "one Mo vacancy", "r²SCAN+rVV10": 6.22, "HSE06+rVV10": 6.06, "rev-vdW-DF2": 5.67, "RPBE": 4.62}, {"member": "one Te vacancy in the upper face", "r²SCAN+rVV10": 4.77, "HSE06+rVV10": 4.35, "rev-vdW-DF2": 4.43, "RPBE": 3.46}, {"member": "two Te vacancies, one in each face and as close as they can be", "r²SCAN+rVV10": 4.27, "HSE06+rVV10": 3.87, "rev-vdW-DF2": 3.96, "RPBE": 3.08}], "agreement": {"margin": 0.1, "all methods": {"on_each_member's_sign": {"agree": 5, "disagree": 0}, "on_each_pair's_order": {"agree": 9, "disagree": 0, "too_close_to_tell": 1}}, "HSE06+rVV10 against r²SCAN+rVV10": {"on_each_member's_sign": {"agree": 5, "disagree": 0}, "on_each_pair's_order": {"agree": 9, "disagree": 0, "too_close_to_tell": 1}, "mean_difference": -0.346, "mean_absolute_difference_as_percent_of_the_mean_size": 8.2, "mean_absolute_difference_in_changes_between_members_as_percent_of_their_mean_size": 6.5}, "rev-vdW-DF2 against r²SCAN+rVV10": {"on_each_member's_sign": {"agree": 5, "disagree": 0}, "on_each_pair's_order": {"agree": 9, "disagree": 0, "too_close_to_tell": 1}, "mean_difference": -0.376, "mean_absolute_difference_as_percent_of_the_mean_size": 9.0, "mean_absolute_difference_in_changes_between_members_as_percent_of_their_mean_size": 5.6}, "RPBE against r²SCAN+rVV10": {"on_each_member's_sign": {"agree": 5, "disagree": 0}, "on_each_pair's_order": {"agree": 9, "disagree": 0, "too_close_to_tell": 1}, "mean_difference": -1.26, "mean_absolute_difference_as_percent_of_the_mean_size": 30.0, "mean_absolute_difference_in_changes_between_members_as_percent_of_their_mean_size": 14.2}}}]}